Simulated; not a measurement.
{"formula": "KTc2O2F9", "space_group": "P2/c", "property": "relaxed structure and formation energy", "method": {"name": "r²SCAN+rVV10", "program": "dft", "known_error": "On layered crystals in our tests, it missed measured formation enthalpies by 0.08 eV per atom and volumes by 1.9% on average; but in 131 F-rich crystals, r²SCAN+rVV10, mostly without a U, made every volume smaller than the measured one, by 6% on average. Its competing phases and elements may have used any of our builds. Put on one zero, their energies agreed within 0.13 meV per atom in nine of ten, but about one magnetic run in fifty ended in another state."}, "notes": ["A learned potential took the relaxation's first steps, and DFT finished it. No distortion of lower symmetry was looked for, except any that an order of spins or orbitals brings, so the crystal may be unstable against one.", "The hull is built from a list of measured and predicted phases of these elements, in the same method. Most of those were relaxed by a learned potential and then loosely by DFT, which in a few left the potential's cell as it was.", "In our tests the cohesive energies of 22 transition metals missed by 0.4 eV per atom on average, and a compound carries its elements' errors in proportion.", "The density takes Tc's mass number as 98.", "A label such as F1 counts that element's sites, in the structure's order.", "The formation energy is relative to bcc K, hcp Tc, O₂ molecules and F₂ molecules.", "Our list of phases has no other structure of this formula, so none was compared.", "Technetium has no stable isotope, so this crystal is radioactive.", "Without a U, the gap in r²SCAN+rVV10 of a compound with moments on an open d shell can be several times too narrow.", "r²SCAN+rVV10 can choose the wrong magnetic order, or give one to a crystal that really has none."], "caution": "Some of these results are doubtful; see the notes after them.", "structure": {"cell": {"a": 5.414, "b": 4.926, "c": 14.651, "beta": 105.6}, "sites": [["K", "2e", 0, 0.1547, 0.25], ["Tc", "4g", 0.358, 0.2588, 0.6089], ["O", "4g", 0.2471, 0.3875, 0.5033], ["F", "2f", 0.5, 0.9017, 0.25], ["F", "4g", 0.1076, 0.3802, 0.666], ["F", "4g", 0.1875, 0.0751, 0.0942], ["F", "4g", 0.3517, 0.0758, 0.9041], ["F", "4g", 0.4275, 0.4582, 0.3344]], "relaxed_in": "r²SCAN+rVV10", "before_relaxation": {"source": "a guess, made by putting other elements into another crystal's structure, and relaxing or resizing it with learned potentials", "space_group": "P2/c", "cell": {"a": 5.534, "b": 5.138, "c": 15.317, "beta": 105.81}, "sites": [["K", "2e", 0, 0.1858, 0.25], ["Tc", "4g", 0.3659, 0.257, 0.6123], ["O", "4g", 0.266, 0.3725, 0.5094], ["F", "2f", 0.5, 0.8829, 0.25], ["F", "4g", 0.1124, 0.3796, 0.6615], ["F", "4g", 0.2012, 0.0637, 0.1001], ["F", "4g", 0.3462, 0.0791, 0.8946], ["F", "4g", 0.4284, 0.4668, 0.3337]]}}, "values": {"formation_energy_eV_per_atom": -2.378, "energy_above_hull_meV_per_atom": 0, "cohesive_energy_eV_per_atom": 4.37, "band_gap_eV": 1.42, "gap_is_direct": false, "least_direct_gap_eV": 1.47, "density_g_per_cm3": 3.86, "volume_Å3_per_atom": 13.44, "magnetic_order": "ferromagnetic", "kind_of_order_is_decided_in_this_method": false, "net_moment_μB_per_formula_unit": 2.0, "dimensions_of_bonding": 2, "is_polar": false, "nearest_neighbours_Å": {"Tc–O": 1.63, "Tc–F": 1.86, "K–F": 2.74}, "neighbours": {"K": "12 F at 2.74 to 3.03 Å [KF₁₂ anticuboctahedron]", "Tc": "1 O at 1.63 Å and 5 F (1 at 1.86, 3 at 1.87 and 1 at 2.15 Å) [TcOF₅ octahedron, uneven bonds, angles 79 to 101°]", "O": "1 Tc at 1.63 Å", "F1": "2 Tc at 2.15 Å (137° apart) and 2 K at 2.98 Å", "F2": "1 Tc at 1.87 Å and 2 K at 2.74 and 3.03 Å", "F3, F4 and F5": "1 Tc at 1.86 to 1.87 Å and 1 K at 2.75 to 2.77 Å"}, "shortest_distances_of_other_pairs_Å": {"K–Tc": 3.79}, "lowest_mixture_of_other_formulas": [{"formula": "KTcF6", "space_group": "R-3", "share_of_atoms": 0.381, "formation_energy_eV_per_atom": -2.625, "structure_is_from": "our own calculations"}, {"formula": "KTc2O4F7", "space_group": "P2/c", "share_of_atoms": 0.333, "formation_energy_eV_per_atom": -2.148, "structure_is_by_analogy": true}, {"formula": "TcOF4", "space_group": "C2/c", "share_of_atoms": 0.286, "formation_energy_eV_per_atom": -2.158, "structure_is_by_analogy": true}], "energy_above_that_mixture_meV_per_atom": -45}, "notes_on_the_results": {"notes": ["Another state ties with parallel spins, which are shown by convention.", "The lowest orders that were compared lie within 1 meV per magnetic atom of each other, so in this method the crystal would order only below about 10 K, if at all, unless other pairs of spins couple more strongly.", "Through its 1 O and 5 F, Tc shares a corner with 1 Tc (Tc–F–Tc 137°). That count leaves out K.", "The strongest bonds, judged by their lengths, form layers, and the shortest contact between those is O–F at 2.84 Å.", "The magnetic order is undecided, since the lowest states are too close to rank with confidence.", "The gap depends on the order: in r²SCAN+rVV10 and on the same k-points, another state, with opposed spins and no net moment, has a gap that is 0.14 eV wider.", "The band gap is indirect, from the zone-boundary point k = (0.5, 0, 0) to a point near k = (0.23, 0.5, −0.23). Both edges of the gap belong to the majority spin. The least direct gap within one spin lies at a point near k = (0.39, 0.5, −0.44). Here k is in the reciprocal axes of the conventional cell."]}, "run_times": {"relaxation_and_ground_state": ["The learned potential PET-MAD, first guess at the structure, which DFT may not use (28 atoms): 19 s on 4 vCPUs (AMD EPYC).", "r²SCAN+rVV10 single point, 19 runs (spin-polarised): from 11 s (28 atoms, 32 k-points, light settings) to 26 s (56 atoms, 16 k-points, light settings) on 16 vCPUs, summing to 5.2 min.", "r²SCAN+rVV10 single point (28 atoms, 32 k-points, light settings): 30 s on 4 vCPUs (Intel Xeon).", "r²SCAN+rVV10 relaxation, 5 runs (spin-polarised): from 30 s (28 atoms, 30 k-points, 10 steps) to 81 s (28 atoms, 120 k-points, 2 steps) on 16 vCPUs (Intel Xeon), summing to 4.1 min.", "r²SCAN+rVV10 single point with band energies, 3 runs (28 atoms, 120 k-points, spin-polarised): from 46 s (bands at 30 k-points) to 66 s (bands at 72 k-points) on 16 vCPUs (Intel Xeon), summing to 2.6 min.", "Together these used 3.3 vCPU-hours."]}}